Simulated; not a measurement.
{"step": "SiClF2* → SiClF* + F*", "face": "tetragonal WSi₂(112)", "about": "Part of a network of reactions for the thermal atomic layer deposition of WSi2 on itself. The slab was cut from the crystal at rev-vdW-DF2's lattice (a = 3.226, c = 7.858 Å), and is 8.4 Å thick, with its lowest 57% of atoms held and Si outermost. In rev-vdW-DF2 it had the lowest surface energy of 19 endings of 9 low-index faces that aren't polar, each in its smallest cell, at chemical potentials midway between those of the film's equilibria with its two neighbouring solids. In rev-vdW-DF2's tests of this slab with Cl, CO and an adatom, a finer k-mesh than the energies' moved an energy of adsorption by up to 0.005 eV (0.3%), a wider cell (where the site was the same) by 0.04 eV (2.4%), and more held layers by 0.09 eV (5.5%), where the percentages are of those energies' mean size. Its outer atoms shift off their symmetric places, in patterns that lie within 0.02 eV a cell of one another. The film is taken to be this form of the crystal, though it may grow in another, or be amorphous.", "method": "Plane-wave PAW DFT in our DFT code. rev-vdW-DF2 made the structures and vibrations, from starts that learned potentials proposed, and r²SCAN+rVV10, optB88-vdW and RPBE are single points on those structures. optB88-vdW is close kin to rev-vdW-DF2, so their agreement shows little, and RPBE has no dispersion, so it binds large fragments too weakly. A star marks what is adsorbed. Each fragment is alone in its cell on a clean face, where a film that grows is crowded and rough. Energies are electronic, with no zero-point energy unless they say so. The slab is W24Si60, with its lowest 48 atoms held, in a cell of 1.24 nm² by 25 Å, with a dipole correction. Its k-mesh is 2×2 shifted for structures and 3×3 for energies, which are extrapolated from a Gaussian smearing of 0.2 eV. Each energy had a search for lower electronic states. rev-vdW-DF2's also tested for a magnet, and the other methods have spin only where it found one. Wavenumbers are with the slab held still, so by the reduced mass the stretch of a bond to one of its atoms is too low, by up to about half where that atom is much the lighter. Reactants and products are each at their lowest found, and apart, from runs that aren't among those timed here. Atoms count as bonded within 1.22 times the sum of their covalent radii plus 0.1 Å, and hollows of different stacking aren't told apart.", "search": "The learned potential PET-MAD began 18 scans and 40 guesses with the bonds half made, and refined the lowest, which it also tried at 24 other places. Another learned potential climbed from 32 copies of the lowest tops. DFT tried 2 of the lowest paths, and a lower one may exist. Moves between sites and conformers are taken to be faster than the step. One calculator jumped between all these structures, which is the likely cause of any warning on its trajectory's energy.", "known_errors": ["Against 15 barriers of small molecules on Ru, Rh, Ir and NiAl, derived from measurements (three are those of functionals that match molecular beams, one of them RPBE), the mean absolute error was 0.41 eV (46% of the mean size) in rev-vdW-DF2, 0.50 (55%) in r²SCAN+rVV10, 0.35 (39%) in optB88-vdW and 0.16 (18%) in RPBE. On average rev-vdW-DF2 put the 7 from the gas 0.56 eV (77%) too low, the 5 splittings on the surface 0.29 eV (31%) too low and the 3 recombinations 0.28 eV (22%) too high. In rev-vdW-DF2, 29 differences between them of over 0.2 eV (0.87 on average) were 58% off, and 86% had the right sign. So rev-vdW-DF2 missed our pass mark (0.2 eV and 25%, with differences under 50% off and 85% right in sign). RPBE met it. Trends between faces are barely tested. No measured case had a halogen, a precursor or a large ligand, or was on Mo or a silicide.", "A random 162 steps were searched again on PET-MAD alone, about three times as hard and from another seed. In rev-vdW-DF2 its top was over 0.1 eV lower (about 14% of a typical barrier) in 24, and that much higher in 11. Only 10 of the lower ones were converged saddles that lead to the products, and those were at most 0.5 eV lower.", "As a test of the program alone, VASP made r²SCAN+rVV10 single points on the same structures for 1099 steps of smaller fragments without spin. Its barriers differed from our DFT code's by a mean 0.004 eV (0.6% of their mean size), and by at most 0.03."], "outcome": "The top is a saddle that was converged on DFT's forces, with a negative curvature along its mode. DFT relaxations from its two sides gave the structures before and after it. Those could stop at 0.05 eV/Å, so either may be a shelf and no true minimum.", "top_above_the_reactants_eV": {"rev-vdW-DF2": 0.35, "r²SCAN+rVV10": 0.33, "optB88-vdW": 0.44, "RPBE": 0.65, "range": "0.32 eV, 72% of their mean size (0.11 eV without RPBE)"}, "reaction_energy_eV": {"rev-vdW-DF2": -0.17, "r²SCAN+rVV10": -0.24, "optB88-vdW": -0.11, "RPBE": 0.01, "range": "0.25 eV, 189% of their mean size (0.13 eV without RPBE)", "signs": "too near zero to tell"}, "rates": {"about": "By transition-state theory, at kT/h over the highest in free energy of the top and the two sides, with no tunnelling, diffusion or count of equivalent paths. Where two fragments meet, a constant is per site, and is to be multiplied by both coverages. The adsorbate's atoms vibrate harmonically on a rigid slab, with imaginary modes and those under 50 cm⁻¹ raised to that, which understates the entropy of what is loosely bound.", "°C": [200, 300, 400], "forward": {"rev-vdW-DF2_zero_point_change_to_the_top_eV": -0.03, "rev-vdW-DF2_prefactor_over_the_top_at_300_°C_per_s": "1.5e+12", "log10_rate_constant_per_s": {"rev-vdW-DF2": [8.7, 9.3, 9.8], "r²SCAN+rVV10": [8.9, 9.5, 9.9], "optB88-vdW": [7.8, 8.6, 9.1], "RPBE": [5.6, 6.8, 7.6], "range": [3.3, 2.7, 2.3], "range_without_RPBE": [1.1, 0.9, 0.8]}}, "backward": {"rev-vdW-DF2_zero_point_change_to_the_top_eV": -0.01, "rev-vdW-DF2_prefactor_over_the_top_at_300_°C_per_s": "3.2e+12", "log10_rate_constant_per_s": {"rev-vdW-DF2": [7.0, 8.0, 8.7], "r²SCAN+rVV10": [6.5, 7.5, 8.3], "optB88-vdW": [6.7, 7.8, 8.5], "RPBE": [5.8, 7.0, 7.8], "range": [1.2, 1.0, 0.9], "range_without_RPBE": [0.5, 0.5, 0.4]}}}, "in_rev-vdW-DF2": {"apart": {"SiClF2*": "Si to 1 Si", "F*": "F to 1 Si", "SiClF*": "Si to 1 Si and 1 W"}, "along_the_path": {"before": {"eV_against_the_top_on_the_structures_mesh": -0.04, "parting_Si2–F3_Å": 1.86, "bonded": "Si to 1 Si and 1 W; F to 1 Si"}, "top": {"eV_against_the_top_on_the_structures_mesh": 0.0, "parting_Si2–F3_Å": 2.18, "bonded": "Si to 2 Si and 1 W; F to 1 Si"}, "after": {"eV_against_the_top_on_the_structures_mesh": -0.22, "parting_Si2–F3_Å": 3.03, "bonded": "Si to 2 Si and 1 W; F to 1 Si"}}, "at_the_top": {"bonds_to_the_slab_Å": {"Si2–W(s)": [2.42], "Si2–Si(s)": [2.7, 2.84], "F3–Si(s)": [1.72]}, "own_bonds_Å": {"F1–Si2": 1.61, "Si2–F3": 2.18, "Si2–Cl4": 2.08}, "bader_charge_e": -0.76, "bader_charges_e": {"F1": -0.86, "Si2": 1.69, "F3": -0.87, "Cl4": -0.72}, "work_function_eV": {"clean": 4.63, "with_it": 4.8}, "d_band_centre_of_the_bonded_atoms_when_clean_eV": -0.31, "largest_move_of_a_slab_atom_Å": 0.75, "wavenumbers_cm-1": "55i 47 70 105 133 180 204 259 306 501 531 832", "structure_Å": "F1 0.00 0.00 2.01; Si2 -0.59 1.30 1.26; F3 -2.56 0.46 1.68; Cl4 -0.58 2.68 2.81; W(s) -0.87 1.72 -1.11; Si(s) 1.60 0.90 -0.51; Si(s) -2.79 0.42 -0.02"}}, "doubts": ["Some of these results are doubtful; see the notes after them."], "notes_on_the_results": {"doubts": ["The top moves distant atoms of the slab by up to 0.45 Å, so its energy may include a change of the face itself."]}, "run_times": ["a search for a fragment's poses with the learned potential PET-MAD (88 atoms): 526 s on 16 vCPUs (AMD EPYC).", "a search for a step's saddles with the learned potential PET-MAD (88 atoms): 1,351 s on 16 vCPUs (AMD EPYC).", "rev-vdW-DF2 search for a saddle and its ends in our DFT code, with the learned potential PET-MAD choosing the steps, 2 runs (88 atoms): 436 to 650 s each on 16 vCPUs (AMD EPYC).", "rev-vdW-DF2 relaxation of a slab in our DFT code (84 atoms): 26 s on 16 vCPUs (AMD EPYC).", "rev-vdW-DF2 single point on a slab in our DFT code, with a search for lower electronic states, 3 runs (84 to 88 atoms): 16 to 304 s each on 16 vCPUs (AMD EPYC).", "r²SCAN+rVV10 single point on a slab in our DFT code, with a search for lower electronic states, 2 runs (84 to 88 atoms): 82 to 145 s each on 16 vCPUs (AMD EPYC).", "optB88-vdW single point on a slab in our DFT code, with a search for lower electronic states, 2 runs (84 to 88 atoms): 29 to 47 s each on 16 vCPUs (AMD EPYC).", "RPBE single point on a slab in our DFT code, with a search for lower electronic states, 2 runs (84 to 88 atoms): 19 to 32 s each on 16 vCPUs (AMD EPYC).", "searches for saddles and their ends with a learned potential, and not DFT (88 atoms): 29 s on one shared H100.", "rev-vdW-DF2 force constants of an adsorbate by finite differences in our DFT code (88 atoms): 467 s on 16 vCPUs (Intel Xeon)."]}